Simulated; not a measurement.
{"formula": "(H3O)F", "space_group": "Pnma", "property": "refractive index and optical absorption", "method": {"name": "r²SCAN+rVV10 by independent particles, moved to HSE06's gap, without excitons, local fields, phonons or spin–orbit coupling", "program": "dft", "known_error": "In our tests on three crystals of molecules or rare-gas atoms the refractive index was 6 to 9% too high, partly because their relaxed cells are denser than the measured ones."}, "notes": ["The onsets rest on HSE06's gap, which is too narrow in such crystals, and leave out excitons, which lower a real edge and so take back much of that error, or reverse it. In our two tests, that gap lay 0.3 and 0.4 eV above the measured edge of absorption.", "The remaining notes are on the crystal's structure and ground state.", "In a crystal of molecules, the gap in r²SCAN+rVV10 was typically 35 to 45% narrower than by G₀W₀ in our tests."], "caution": "The crystal's structure or ground state is in some doubt; see the notes after the results.", "values": {"refractive_index_at_long_wavelengths": 1.4, "electronic_permittivity": 1.97, "refractive_index_at_589_nm": 1.41, "refractive_index_at_589_nm_by_polarisation": {"along a": 1.37, "along b": 1.44, "along c": 1.41}, "birefringence_at_long_wavelengths": 0.066, "birefringence_at_589_nm": 0.067, "abbe_number": 120, "onset_of_direct_absorption_at_1_per_μm_eV": 9.57, "onset_above_band_gap_eV": 0.38, "onset_of_direct_absorption_at_10_per_μm_eV": 9.95, "direct_absorption_at_589_nm_per_μm": 0, "efficiency_of_an_ideal_solar_cell_0.5_μm_thick_by_direct_absorption_percent": 0.0}, "structure": {"cell": {"a": 5.82, "b": 4.163, "c": 5.984}, "sites": [["O", "4c", 0.0694, 0.25, 0.167], ["H", "4c", 0.1918, 0.25, 0.0432], ["H", "8d", 0.0936, 0.0479, 0.2622], ["F", "4c", 0.3669, 0.25, 0.8768]], "relaxed_in": "r²SCAN+rVV10", "starting_structure": "a measured one, of the deuterated compound, from the Crystallography Open Database"}, "ground_state": {"method": "r²SCAN+rVV10", "program": "dft", "energy_above_hull_meV_per_atom": 0, "magnetic_order": "none"}, "notes_on_the_results": {"notes": ["Every transition is moved up by 1.57 eV, which makes the least direct gap 9.20 eV, as in HSE06. That is also its band gap, to within 0.02 eV.", "The transition across r²SCAN+rVV10's least direct gap, at Γ, is weak: its Kane energy 2|p|²/m is 0.05 eV, as a mean over polarisations (0.14 along a, 0.00 along b and 0.00 along c). The first transition at that point whose mean Kane energy is 1 eV or more lies 0.37 eV higher.", "Direct absorption that is under 1 per μm, but can still matter in a thick piece, begins at the least direct gap of 9.20 eV.", "Some polarisation reaches 1 per μm at 9.56 eV, and at 9.73 eV all of them do, a spread of 0.17 eV. By axis, it is first reached at 9.56 eV along a, 9.73 eV along b and 9.56 eV along c.", "Up to 16 eV, the mean ε₂, smoothed by 0.1 eV, has peaks of 1.3 at 14.0 eV and 1.5 at 15.1 eV.", "The remaining notes are on the crystal's structure and ground state.", "Its volume ends 10% smaller and its cell's a ends 6% shorter than in the measured structure from which it began. The calculation leaves out thermal and zero-point expansion."]}, "run_times": {"this_property": ["HSE06 single point with band energies (20 atoms, 54 k-points, bands at 8 k-points): 12 s on 16 vCPUs (AMD EPYC).", "r²SCAN+rVV10 single point with independent-particle optics (20 atoms, 120 k-points, 60-point k-mesh for the optics, 80 bands, k·p interpolation between the k-points): 33 s on 4 vCPUs (AMD EPYC).", "r²SCAN+rVV10 single point with independent-particle optics (20 atoms, 120 k-points, 1 k-point for the optics, 36 empty bands): 13 s on 4 vCPUs (AMD EPYC).", "Together these used 6.3 vCPU-minutes."]}}